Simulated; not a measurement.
{"formula": "La3SbO3", "space_group": "C2/m", "property": "effective masses", "method": {"name": "r²SCAN without spin–orbit coupling or phonons, as the bare bands' conductivity masses, averaged over each edge's carriers at 300 K", "program": "The DFT code and BoltzTraP2 26.3.1", "known_error": "In our tests against HSE06 with spin–orbit coupling, r²SCAN's mean masses were 8% off for the electrons of 12 semiconductors and 13% off for the holes of nine, which were mostly too light."}, "notes": ["A carrier's mass is the harmonic mean over directions.", "The distance to the next band is the least at one k-point, among the states within 0.1 eV of the edge.", "Spin–orbit coupling on its heavy atoms can change the masses markedly.", "Coordinates of k are in the reciprocal axes of the conventional cell."], "values": {"electron_mass_mₑ": 1.2, "electron_masses_by_direction_mₑ": {"at 2° from the normal to the ab plane": 0.66, "at 2° from a": 1.4, "along b": 3.9}, "electron_density_of_states_mass_mₑ": 2.2, "effective_density_of_conduction_states_at_300_K_per_cm3": 8.4e+19, "conduction_bottom_at": "near k = (1, 0.18, 0)", "distance_to_the_next_conduction_band_eV": 0.02, "hole_mass_mₑ": 0.41, "hole_masses_by_direction_mₑ": {"along b": 0.14, "at 11° from c": 4.2, "at 11° from the normal to the bc plane": 10}, "hole_density_of_states_mass_mₑ": 1.7, "effective_density_of_valence_states_at_300_K_per_cm3": 5.4e+19, "valence_top_at": "Γ", "distance_to_the_next_valence_band_eV": 0.0}, "structure": {"cell": {"a": 13.896, "b": 4.123, "c": 12.378, "beta": 118.66}, "sites": [["La", "4i", 0.1192, 0, 0.4443], ["La", "4i", 0.128, 0, 0.8989], ["La", "4i", 0.3463, 0, 0.7934], ["Sb", "4i", 0.377, 0, 0.3171], ["O", "4i", 0.0639, 0, 0.2022], ["O", "4i", 0.3105, 0, 0.5891], ["O", "4i", 0.3393, 0, 0.9883]], "relaxed_in": "r²SCAN", "starting_structure": "a measured one from the Crystallography Open Database"}, "ground_state": {"method": "r²SCAN", "program": "dft", "energy_above_hull_meV_per_atom": 0, "magnetic_order": "none"}, "notes_on_the_results": {"notes": ["The remaining notes are on the crystal's structure and ground state.", "At its size, the gap in r²SCAN is typically 20 to 40% too narrow, by our tests, and can be under half the real one."]}, "run_times": {"this_property": ["r²SCAN single point with band energies, 6 runs (14 atoms, 80 k-points): from 8 s (bands at 53 k-points) to 22 s (bands at 320 k-points) on 16 vCPUs (AMD EPYC), summing to 1.8 min.", "r²SCAN single point with band energies (14 atoms, 80 k-points, bands at 1 k-point): 12 s on 4 vCPUs (AMD EPYC).", "BoltzTraP2, band interpolation and Boltzmann transport (14 atoms, 5 bands, 725 irreducible k-points): 40 s on 4 vCPUs (AMD EPYC).", "Together these used 32 vCPU-minutes."]}}